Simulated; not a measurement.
{"formula": "Ag3CuS2", "space_group": "I4_1/a", "property": "relaxed structure and formation energy", "method": {"name": "r²SCAN", "program": "dft", "known_error": "On compounds other than oxides and halides in our tests, it missed measured formation enthalpies by 0.06 eV per atom and volumes by 1.6% on average. Its competing phases and elements may have used any of our builds. Put on one zero, their energies agreed within 0.13 meV per atom in nine of ten, but about one magnetic run in fifty ended in another state."}, "notes": ["The hull is built from a list of measured and predicted phases of these elements, in the same method. Most of those were relaxed by a learned potential and then loosely by DFT, which in a few left the potential's cell as it was.", "In our tests the cohesive energies of 22 transition metals missed by 0.4 eV per atom on average, and a compound carries its elements' errors in proportion.", "A label such as Ag1 counts that element's sites, in the structure's order.", "The formation energy is relative to fcc Ag, fcc Cu and orthorhombic S₈.", "r²SCAN puts Cu's and Ag's filled d levels too high, so such a compound's gap is typically 0.6 to 1.1 eV too narrow, and can close."], "caution": "Some of these results are doubtful; see the notes after them.", "values": {"formation_energy_eV_per_atom": -0.147, "energy_above_hull_meV_per_atom": 13, "cohesive_energy_eV_per_atom": 3.22, "band_gap_eV": 1.35, "gap_is_direct": true, "least_direct_gap_eV": 1.35, "density_g_per_cm3": 6.5, "volume_Å3_per_atom": 19.21, "magnetic_order": "none", "dimensions_of_bonding": 3, "is_polar": false, "nearest_neighbours_Å": {"Cu–S": 2.16, "Ag–S": 2.44}, "neighbours": {"Ag1": "4 S (2 at 2.44 and 2 at 3.27 Å, the nearest two 180° apart) and 2 Ag at 3.17 Å [2 more S at 3.45 Å]", "Ag2": "3 S (1 at 2.55, 1 at 2.64 and 1 at 2.66 Å), 2 Cu at 2.73 and 2.84 Å and 4 Ag (2 at 3.07, 1 at 3.09 and 1 at 3.17 Å)", "Cu": "2 S at 2.16 Å (180° apart) and 4 Ag (2 at 2.73 and 2 at 2.84 Å)", "S": "1 Cu at 2.16 Å and 5 Ag (4 at 2.44 to 2.66 and 1 at 3.27 Å)"}, "shortest_distances_of_other_pairs_Å": {"Cu–Cu": 3.34}, "lowest_mixture_of_other_formulas": [{"formula": "Ag2S", "space_group": "Cmcm", "share_of_atoms": 0.5, "formation_energy_eV_per_atom": -0.125, "structure_is_from": "the Materials Project"}, {"formula": "CuS", "space_group": "R-3m", "share_of_atoms": 0.333, "formation_energy_eV_per_atom": -0.293, "structure_is_from": "our own calculations"}, {"formula": "Ag", "share_of_atoms": 0.167}], "energy_above_that_mixture_meV_per_atom": 13}, "measured": ["Measured on Ag3CuS2 (room-temperature tetragonal, I41/amd): band gap 1.05 eV (powder, 300 K, diffuse reflectance).", "Measured on Ag3CuS2 (tetragonal, I41/amd): band gap 1.05 eV (298 K, direct, approximate value).", "Measured on Ag3CuS2 (jalpaite, I41/amd): density 6.827 g/cm³ (calculated from X-ray cell).", "Measured on Ag3CuS2 (jalpaite, I41/amd): density 6.82 g/cm³ (measured density).", "Measured on Ag3CuS2 (jalpaite, I41/amd): density 6.93 g/cm³.", "Measured on Ag3CuS2 (jalpaite, I41/amd): optical gap 1.05 eV (optical reflectance).", "Measured on Ag3CuS2 (I41/amd): optical gap 1.05 eV (at room temperature, by diffuse reflectance, on a powder).", "Measured on CuAg3S2 (I41/amd): volume 18.41 Å³/atom (diffraction)."], "structure": {"origin_choice": 2, "cell": {"a": 9.183, "c": 10.935}, "sites": [["Ag", "8c", 0, 0, 0], ["Ag", "16f", 0.1421, 0.0044, 0.5757], ["Cu", "8e", 0, 0.25, 0.4723], ["S", "16f", 0.0145, 0.4847, 0.7776]], "relaxed_in": "r²SCAN", "before_relaxation": {"source": "a calculated one from the Materials Project", "space_group": "I4_1/a", "origin_choice": 2, "cell": {"a": 8.768, "c": 11.773}, "sites": [["Ag", "8c", 0, 0, 0], ["Ag", "16f", 0.1544, 0.031, 0.6052], ["Cu", "8e", 0, 0.25, 0.4698], ["S", "16f", 0.0123, 0.4992, 0.785]]}}, "notes_on_the_results": {"notes": ["DFT reaches this structure both by itself and after a learned potential has taken the relaxation's first steps. No distortion of lower symmetry was looked for, except any that an order of spins or orbitals brings, so the crystal may be unstable against one.", "The crystal's relaxation moved far from the starting structure.", "Through its 4 S, Ag1 shares corners with 16 Ag (Ag–S–Ag 70 to 150°). Through its 3 S, Ag2 shares corners with 12 Ag (Ag–S–Ag 70 to 150°). That count leaves out Cu.", "The CuS in the mixture lies 8 meV per atom below a measured form, which is in space group P6_3/mmc (COD 9009723).", "Another structure of this formula, a measured one (COD 9012598) in space group I4_1/amd, lies 19 meV per atom above the crystal.", "No moments survive from a start with parallel spins.", "The band gap is direct, at Γ."]}, "run_times": {"relaxation_and_ground_state": ["r²SCAN single point, 2 runs (24 atoms, 3×3×3 k-mesh, spin-polarised): 22 to 23 s each on 4 vCPUs.", "r²SCAN single point (24 atoms, 96 k-points): 9 s on 16 vCPUs (AMD EPYC).", "r²SCAN relaxation, 3 runs (24 atoms, 3×3×3 k-mesh): from 4 s (2 steps) to 12 s (7 steps) on 16 vCPUs (AMD EPYC), summing to 23 s.", "r²SCAN single point with band energies, 2 runs (24 atoms, 3×3×3 k-mesh): 10 s (bands at 44 k-points) and 16 s (bands at 35 k-points) on 16 vCPUs (AMD EPYC).", "Together these used 18 vCPU-minutes."]}}